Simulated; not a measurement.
{"formula": "AgCuCrF6", "space_group": "C2/c", "property": "magnetic ground state among collinear orders", "method": {"name": "r²SCAN+U (U = 1 eV on Cr)", "program": "dft", "known_error": "On oxides and halides with a U in our tests, it told rightly whether a magnet has a net moment or is an antiferromagnet in 158 of 184, missed measured ordered moments by 0.3 μB on average, and gave an order to 10 of 11 that really have none. Its competing phases and elements may have used one too. Put on one zero, their energies agreed within 0.13 meV per atom in nine of ten, but about one magnetic run in fifty ended in another state."}, "notes": ["The moments are spins alone, and a site's is that within a sphere whose radius is about 0.4 of its atom's shortest bond.", "A label such as F3 counts that element's sites, in the structure's order."], "caution": "Some of these results are doubtful; see the notes after them.", "structure": {"cell": {"a": 5.418, "b": 8.833, "c": 10.276, "beta": 91.46}, "sites": [["Ag", "4a", 0, 0, 0], ["Cu", "4e", 0, 0.3308, 0.25], ["Cr", "4e", 0, 0.6667, 0.25], ["F", "8f", 0.1281, 0.4981, 0.3534], ["F", "8f", 0.1485, 0.1889, 0.8613], ["F", "8f", 0.1936, 0.1778, 0.342]], "relaxed_in": "r²SCAN+U (U = 1 eV on Cr)", "starting_structure": "a calculated one from the Alexandria database"}, "values": {"magnetic_order": "antiferromagnetic", "kind_of_order_is_decided_in_this_method": true, "net_moment_μB_per_formula_unit": 0.0, "site_moments_μB": {"Cu": [0.75, -0.75], "Cr": [2.38, -2.38], "F3": [0.04, -0.04], "F1": [0.06, -0.06]}, "list_of_orders_from_another_structure_or_filling": [{"order": "spins opposed in 1/3 of the Cr–Cu pairs at 3.02 Å and all at 5.09 Å", "energy_meV_per_magnetic_atom": -51}, {"order": "spins opposed in 1/3 of the Cr–Cu pairs at 3.02 Å and none at 5.09 Å", "energy_meV_per_magnetic_atom": -51}, {"order": "the ground state's order (spins opposed in 2/3 of the Cr–Cu pairs at 3.02 Å and all at 5.09 Å)", "energy_meV_per_magnetic_atom": -41}, {"order": "Cr opposed to Cu (spins opposed in all of the Cr–Cu pairs at 3.02 Å and all at 5.09 Å)", "energy_meV_per_magnetic_atom": -14.8}, {"order": "parallel spins", "energy_meV_per_magnetic_atom": 0}]}, "ground_state": {"method": "r²SCAN+U", "program": "dft", "energy_above_hull_meV_per_atom": 34}, "notes_on_the_results": {"notes": ["By their coarse meshes of k-points, the list's energies can be several meV off.", "The crystal's relaxation began in space group P-31c with 18 atoms in the primitive cell, and didn't keep that symmetry.", "Spins are parallel out to 2.97 Å, and opposed in all of the Cr–Cu pairs at 3.07 Å. The spins form alternating (1 0 −1) layers, 2.4 Å apart.", "This is the lowest state found from 17 collinear starts. The list's distances and energies, per Cu or Cr atom, are from rougher runs with fewer k-points, on the structure to which parallel spins first relaxed. With the two compared states relaxed and with the full k-points, this state lies 13.0 meV per Cu or Cr atom below parallel spins. The order that is lowest in the list has no final run to set against this one, so the pattern of the opposed spins is in doubt. The list leaves out further states, from −7.4 up. In the list, the states at −14.8 and 0 are metals.", "Parallel spins gain 130 meV per Cu or Cr atom on leaving the crystal's symmetry, under which the electrons share a degenerate level's orbitals equally. That comes from filling some of those orbitals rather than others, together with the distortion, and mostly from the filling if the atoms hardly move. The comparison of the orders allows for it.", "The list is from before parallel spins gained 130 meV per Cu or Cr atom, so its differences hold much of that gain, and aren't couplings of the spins.", "The crystal has moments on Cu, which has no U, and in our tests on such compounds the gap in r²SCAN+U was typically a third of HSE06's."]}}